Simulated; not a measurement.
{"formula": "La3AmO7", "space_group": "Cmcm", "property": "refractive index and optical absorption", "method": {"name": "r²SCAN by independent particles, moved to HSE06's gap, without excitons, local fields, phonons or spin–orbit coupling", "program": "dft", "known_error": "We have no test on magnets, and in our tests on 54 other crystals with direct gaps over 1.2 eV, it missed the refractive index measured below the gap by 3% on average."}, "notes": ["Spin–orbit coupling, which is left out, splits a partly filled f shell, and may change the gap and this spectrum markedly.", "The onsets share the error of HSE06's gap. We have no test on such magnets, and in our tests on four magnetic dioxides of actinides HSE06 missed the measured gap by 0.3 eV on average.", "The remaining notes are on the crystal's structure and ground state.", "Nearly all the compounds of Am from which the hull is built are copies of like elements' compounds, so a missing competing phase is likelier than usual.", "A partly filled 5f shell has several states in r²SCAN, and a calculation can end in one that is up to 0.1 eV per atom above the lowest, with another gap and another ranking of the magnetic orders. In our tests against measurement, r²SCAN bound trivalent americium too weakly, by about 0.8 eV for each Am atom, and tetravalent by 0.4. So it can make americium divalent where it really isn't.", "r²SCAN puts the filled 5f levels of americium too high and the empty ones too low, so the real gap may be much wider than r²SCAN's, as it was by 1.5 to 2 eV in our tests of three dioxides.", "With spin–orbit coupling a gap in r²SCAN is usually too narrow, so it needn't be nearer the real one than the gap without.", "r²SCAN can choose the wrong magnetic order, or give one to a crystal that really has none."], "caution": "Some of these results are doubtful; see the notes after them.", "values": {"refractive_index_at_long_wavelengths": 2.1, "electronic_permittivity": 4.4, "refractive_index_at_589_nm": 2.18, "refractive_index_at_589_nm_by_polarisation": {"along a": 2.2, "along b": 2.16, "along c": 2.17}, "birefringence_at_long_wavelengths": 0.051, "birefringence_at_589_nm": 0.039, "abbe_number": null, "onset_of_direct_absorption_at_1_per_μm_eV": 2.78, "onset_above_band_gap_eV": 0.24, "onset_of_direct_absorption_at_10_per_μm_eV": 4.07, "direct_absorption_at_589_nm_per_μm": 0, "efficiency_of_an_ideal_solar_cell_0.5_μm_thick_by_direct_absorption_percent": 7.4}, "structure": {"cell": {"a": 7.851, "b": 11.228, "c": 8.015}, "sites": [["La", "4a", 0, 0, 0], ["La", "8g", 0.2344, 0.265, 0.25], ["Am", "4b", 0, 0.5, 0], ["O", "4c", 0, 0.1343, 0.25], ["O", "4c", 0, 0.4224, 0.25], ["O", "4c", 0, 0.871, 0.25], ["O", "16h", 0.2014, 0.3774, 0.5267]], "relaxed_in": "r²SCAN", "starting_structure": "a guess, made by putting other elements into another crystal's structure, with its cell estimated from like compounds, by learned potentials and a fit to DFT's volumes"}, "ground_state": {"method": "r²SCAN", "program": "dft", "energy_above_hull_meV_per_atom": 0, "magnetic_order": "ferromagnetic"}, "notes_on_the_results": {"notes": ["Every transition is moved up by 1.64 eV, which makes the least direct gap 2.54 eV, as in HSE06. That is also its band gap, to within 0.02 eV.", "The transition across r²SCAN's least direct gap, at Γ, is forbidden or nearly so: its Kane energy 2|p|²/m is under 0.01 eV. No transition at that point up to 3.0 eV higher has a mean Kane energy of 1 eV.", "Some polarisation reaches 1 per μm at 2.72 eV, and at 2.96 eV all of them do, a spread of 0.24 eV. By axis, it is first reached at 2.76 eV along a, 2.96 eV along b and 2.72 eV along c.", "Up to 10 eV, the mean ε₂, smoothed by 0.1 eV, has peaks of 1.1 at 3.2 eV, 3.7 at 6.4 eV, 3.4 at 7.3 eV and 4.5 at 8.7 eV.", "The mean index rises by 0.0896 from 656 to 486 nm, for an Abbe number of 13.2, which doesn't count, since the crystal absorbs at or near those wavelengths.", "Sunlight (AM1.5G) offers 5.8 mA/cm² above the band gap of 2.53 eV, of which a film 500 nm thick on a mirror, with no reflection at its front, absorbs 3.6. With only the radiative loss of a perfect absorber with that gap, a film's efficiency would be 7.4%. That is as uncertain as the absorption near the edge.", "The shift exceeds the gap that it corrects, so the strength of the absorption near the edge is uncertain. Where that absorption is strong, the index is uncertain too, even at long wavelengths. In a magnet one shift for all transitions is crude, and those within an ion's own shell, which colour many such crystals, are missing. With Am, spin–orbit coupling could lower the edge by anything from almost nothing to about 1.2 eV, and no value from this spectrum is corrected for that. If p, d or f levels of Am form a band edge, spin–orbit coupling mixes them, which can brighten a weak or forbidden transition, though not one that parity forbids, and can shrink the spread between polarisations. r²SCAN misplaces the f levels of La and Am, so the transitions from or to them are unreliable.", "The remaining notes are on the crystal's structure and ground state.", "The ground state's moments on americium are the spins alone, without the orbital moments that spin–orbit coupling brings. The real moments on americium, and their order, may be quite different, or they may vanish."]}, "run_times": {"this_property": ["HSE06 single point with band energies, 2 runs (22 atoms, 3×3×3 k-mesh, bands at 5 k-points, spin-polarised): 4.0 to 12 min each on 16 vCPUs.", "PBEsol+U single point, 2 runs (22 atoms, 8 k-points, spin-polarised): 28 to 31 s each on 4 vCPUs (Intel Xeon).", "PBEsol+U search for the lowest filling of the orbitals (22 atoms, 8 k-points, spin-polarised, light settings): 46 s on 4 vCPUs (Intel Xeon).", "r²SCAN single point with independent-particle optics, 2 runs (22 atoms, 180 k-points, spin-polarised): 40 s (1 k-point for the optics, 126 empty bands) and 42 min (169 empty bands, k·p interpolation between the k-points) on 16 vCPUs.", "Together these used 16 vCPU-hours."]}}